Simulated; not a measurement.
{"formula": "GaVO4", "space_group": "I-4", "property": "Seebeck coefficient against doping and temperature", "of": {"carriers": "holes"}, "method": {"name": "Boltzmann equation at a constant relaxation time, on HSE06's bands with spin–orbit coupling, as our own script fitted them to its levels and r²SCAN's", "program": "The DFT code and BoltzTraP2 26.3.1", "known_error": "In our only tests with gaps over 1 eV in r²SCAN, on three oxides and TiCoSb, whose gaps reach 2.2 eV, it fell short of all 14 measured coefficients, typically by a third."}, "notes": ["BoltzTraP2 interpolated the bands from 89 k-points that symmetry leaves distinct, and misses further points near the edges by about 1 meV.", "Each mass is that of one parabolic band with as many holes and the same conductivity or Seebeck coefficient.", "The values without an axis are for grains of all orientations side by side.", "While one sign of carrier conducts, the coefficient depends on how the relaxation time changes with energy, and not on its length. The second set of values has scattering in proportion to the density of states, which in doped crystals missed measurements by more, nearly always falling short, and sometimes had the wrong sign.", "Doping only moves the Fermi level in the static crystal's bands, which is crude at 10²¹ per cm³. Phonon drag and polarons are left out, and whether the crystal can be so doped or so heated isn't calculated.", "The remaining notes are on the crystal's structure and ground state.", "In our tests on thirteen oxides of pentavalent V, the gap in r²SCAN was from 13% narrower than the measured one to 30% wider, and more often wider."], "caution": "Some of these results are doubtful; see the notes after them.", "values": {"net_doping_per_cm3": [1e+18, 1e+19, 1e+20, 1e+21], "seebeck_coefficient_microvolt_per_K": {"300 K": [847, 649, 451, 254], "600 K": [889, 691, 492, 293], "900 K": [904, 706, 507, 307]}, "seebeck_coefficient_with_scattering_by_density_of_states_microvolt_per_K": {"300 K": [814, 616, 418, 230], "600 K": [885, 687, 488, 291], "900 K": [910, 711, 513, 314]}, "seebeck_coefficient_by_axis_microvolt_per_K": {"a": {"300 K": [855, 657, 458, 260], "600 K": [893, 694, 496, 296], "900 K": [904, 706, 507, 307]}, "c": {"300 K": [828, 630, 432, 235], "600 K": [878, 680, 481, 282], "900 K": [903, 705, 506, 308]}}, "conductivity_over_relaxation_time_1e18_per_ohm_m_s": {"300 K": [0.0031, 0.031, 0.31, 3.1], "600 K": [0.0026, 0.026, 0.26, 2.6], "900 K": [0.0021, 0.021, 0.21, 2.1]}, "conductivity_over_relaxation_time_by_axis_1e18_per_ohm_m_s": {"a": {"300 K": [0.0034, 0.034, 0.34, 3.4], "600 K": [0.0029, 0.029, 0.29, 2.9], "900 K": [0.0024, 0.024, 0.24, 2.4]}, "c": {"300 K": [0.0026, 0.026, 0.26, 2.5], "600 K": [0.0019, 0.019, 0.19, 1.9], "900 K": [0.0015, 0.015, 0.15, 1.5]}}, "fermi_level_below_the_valence_band_top_eV": {"300 K": [-0.19, -0.13, -0.07, -0.01], "600 K": [-0.43, -0.32, -0.2, -0.07], "900 K": [-0.69, -0.51, -0.33, -0.15]}, "conductivity_mass_in_electron_masses": {"300 K": [9.0, 9.0, 9.1, 9.1], "600 K": [11, 11, 11, 11], "900 K": [13, 13, 13, 13]}, "seebeck_mass_in_electron_masses": {"300 K": [16, 16, 15, 15], "600 K": [11, 11, 11, 10], "900 K": [8.0, 8.0, 8.0, 7.8]}, "highest_power_factor_over_relaxation_time_1e10_W_per_m_K2_s": {"300 K": 20, "600 K": 22, "900 K": 20}, "doping_at_that_power_factor_per_cm3": {"300 K": 1e+21, "600 K": 1e+21, "900 K": 1e+21}, "seebeck_coefficient_at_that_power_factor_microvolt_per_K": {"300 K": 254, "600 K": 293, "900 K": 307}, "gap_of_these_bands_eV": 5.01}, "structure": {"cell": {"a": 5.391, "c": 8.034}, "sites": [["Ga", "2a", 0, 0, 0], ["V", "2c", 0, 0.5, 0.25], ["O", "8g", 0.0981, 0.2597, 0.1292]], "relaxed_in": "r²SCAN", "starting_structure": "a calculated one, made by putting other elements into a structure from the Materials Project or the Crystallography Open Database and relaxing it with the learned potential PET-OMat"}, "ground_state": {"method": "r²SCAN", "program": "dft", "energy_above_hull_meV_per_atom": 37, "magnetic_order": "none"}, "notes_on_the_results": {"notes": ["The holes are so heavy that they may hop rather than move in bands, which the calculation assumes.", "The bands are r²SCAN's, corrected by a fit to HSE06's own levels at 62 k-points. Near the edges the fit misses a point that is left out of it by about 1 meV, on average.", "The bands have a gap of 5.01 eV, against a gap of 3.78 eV in r²SCAN with spin–orbit coupling.", "Within 0.3 eV of their top, the valence bands have maxima at Γ (one valley, shared by 2 bands).", "The highest power factor is sought among the dopings of 10¹⁷ to 10²¹ per cm³ that give the coefficient the carriers' own sign, and leave the Fermi level within 0.5 eV of the gap. At 300, 600 and 900 K it is still rising at one of those limits.", "The remaining notes are on the crystal's structure and ground state.", "The crystal lies 37 meV per atom above another structure of this formula, one built by analogy with a form of InVO₄, in space group Cmcm."]}, "run_times": {"this_property": ["r²SCAN+SOC single point with band energies, 2 runs (6 atoms, 75 k-points): 7 s (bands at 48 k-points) and 10 s (bands at 81 k-points) on 16 vCPUs (AMD EPYC).", "r²SCAN+SOC single point with band energies, 2 runs (6 atoms, 75 k-points): 8 s (bands at 4 k-points) and 11 s (bands at 14 k-points) on 4 vCPUs (AMD EPYC).", "Gaussian-process model of a hybrid's correction to the bands, 3 runs: 1 to 2 s each on 4 vCPUs (AMD EPYC), summing to 5 s.", "HSE06+SOC single point with band energies, 2 runs (6 atoms, 4×4×4 k-mesh, light settings): 49 s (bands at 20 k-points) and 59 s (bands at 28 k-points) on 16 vCPUs (AMD EPYC).", "BoltzTraP2, band interpolation and Boltzmann transport (6 atoms, 16 bands, 89 irreducible k-points): 9 s on 4 vCPUs (AMD EPYC).", "BoltzTraP2, band interpolation and search for valleys (6 atoms, 16 bands, 89 irreducible k-points): 3 s on 4 vCPUs (AMD EPYC).", "Together these used 36 vCPU-minutes."]}}